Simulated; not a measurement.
{"formula": "GdH3", "space_group": "P6_3/mmc", "property": "electric field gradients and quadrupole couplings", "method": {"name": "r²SCAN", "program": "dft", "known_error": "In our tests on 74 crystals, none a known magnet or with a U, 83 quadrupole couplings lay typically 10% from the measured ones, but small ones can be far off, and in four salts with nearly degenerate d orbitals Fe's Mössbauer splittings were mostly 1.6 to 3 times too large."}, "notes": ["The gradients are for atoms at rest. Vzz is the tensor's principal value of largest size. A coupling is the size of eQVzz/h, for the isotope's tabulated quadrupole moment Q (Stone, IAEA, INDC(NDS)-0833, 2021). A site's number counts its element's sites in the structure's order.", "Spin–orbit coupling is left out, which can move the gradients at and beside Gd. In our tests it moved some heavy elements' by next to nothing, and Bi's in Bi₂Se₃ by over half.", "The gradient at Gd is less sure than the known error says: in our tests on three metals, Gd's was 0.4 to 1.6 times the measured one.", "The gradients are those of the magnetic state, whose order, uneven filling of the orbitals or slight distortion can give a site a gradient or an asymmetry that the structure's symmetry forbids. Where it makes a site's atoms differ, the largest is given. An NQR line leaves out the hyperfine field of that order, which would split it.", "Our tests had no ²H.", "The remaining notes are on the crystal's structure and ground state.", "A real form can lie above another if it is made at high pressure or temperature. DFT can also misrank two forms, as r²SCAN puts rutile above anatase, and hcp Co above bcc.", "r²SCAN can choose the wrong magnetic order, or give one to a crystal that really has none."], "caution": "The crystal's structure or ground state is in some doubt; see the notes after the results.", "structure": {"cell": {"a": 3.72, "c": 6.701}, "sites": [["Gd", "2c", "1/3", "2/3", 0.25], ["H", "2b", 0, 0, 0.25], ["H", "4f", "1/3", "2/3", 0.5931]], "relaxed_in": "r²SCAN", "starting_structure": "a calculated one from the Materials Project"}, "values": {"sites": {"Gd": {"Vzz_1e21_V_per_m2": 8.67, "asymmetry": 0.01, "Vzz_axis": "along c (towards a neighbouring H)", "isotope": "155Gd", "quadrupole_coupling_size_MHz": 266, "highest_NQR_line_MHz": 133}, "H1": {"Vzz_1e21_V_per_m2": -0.6, "asymmetry": 0.0, "isotope": "2H", "quadrupole_coupling_size_MHz": 0.042, "highest_NQR_line_MHz": 0.031}, "H2": {"Vzz_1e21_V_per_m2": 0.121, "asymmetry": 0.01, "isotope": "2H", "quadrupole_coupling_size_MHz": 0.0083, "highest_NQR_line_MHz": 0.0063}}}, "ground_state": {"method": "r²SCAN", "program": "dft", "energy_above_hull_meV_per_atom": 6, "magnetic_order": "antiferromagnetic", "kind_of_order_is_decided_in_this_method": false}, "notes_on_the_results": {"notes": ["The remaining notes are on the crystal's structure and ground state.", "The crystal lies 6 meV per atom above another structure of this formula, a measured one (COD 1520968) in space group P-3c1.", "The magnetic order is undecided, since the lowest states are too close to rank with confidence.", "In r²SCAN, a gap as narrow as this crystal's is often half the real one, or less."]}, "run_times": {"this_property": ["r²SCAN single point with electric field gradients, 2 runs (32 atoms, spin-polarised): 22 s (160 k-points) and 29 s (300 k-points) on 16 vCPUs (AMD EPYC)."]}}